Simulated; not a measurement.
{"formula": "CaBi3Ru4O14", "space_group": "C2", "property": "band gap", "method": {"name": "HSE06, without phonons or spin–orbit coupling", "program": "dft", "known_error": "In our tests HSE06 left no gap in two magnets that are measured to have one of about 1 eV or more."}, "notes": ["The calculation keeps the crystal's symmetry, so it could miss a gap that needs orbitals or charges to order, or atoms to pair.", "Spin–orbit coupling, which is left out, can open a gap in a partly filled 4d or 5d shell.", "The remaining notes are on the crystal's structure and ground state.", "Without a U, r²SCAN can turn an insulating oxide or halide with moments into a metal.", "The magnetic orders were compared without spin–orbit coupling, which is strong on Ru, and can change which is lowest.", "r²SCAN can give a metal moments that are too large, or that the real one lacks, and can choose the wrong order."], "caution": "The crystal's structure or ground state is in some doubt; see the notes after the results.", "values": {"band_gap_eV": 0.0}, "structure": {"cell": {"a": 12.572, "b": 7.291, "c": 7.257, "beta": 125.1}, "sites": [["Ca", "2a", 0, 0, 0], ["Bi", "2b", 0, 0.9947, 0.5], ["Bi", "4c", 0.2415, 0.2641, 0.9897], ["Ru", "2a", 0, 0.5051, 0], ["Ru", "2b", 0, 0.5045, 0.5], ["Ru", "4c", 0.2496, 0.7546, 0.4991], ["O", "4c", 0.0773, 0.5009, 0.8264], ["O", "4c", 0.1234, 0.7057, 0.5739], ["O", "4c", 0.1238, 0.0066, 0.8774], ["O", "4c", 0.1255, 0.3056, 0.5788], ["O", "4c", 0.1281, 0.7007, 0.1776], ["O", "4c", 0.1288, 0.3086, 0.1762], ["O", "4c", 0.1715, 0.0045, 0.4258]], "relaxed_in": "r²SCAN", "starting_structure": "a guess, made by putting other elements into another crystal's structure, and relaxing or resizing it with learned potentials"}, "ground_state": {"method": "r²SCAN", "program": "dft", "energy_above_hull_meV_per_atom": 0, "band_gap_eV": 0.0, "band_gap_with_spin_orbit_eV": 0.0, "magnetic_order": "ferrimagnetic", "kind_of_order_is_decided_in_this_method": false}, "notes_on_the_results": {"notes": ["It isn't counted as a half-metal in HSE06: the majority spin has a gap of 0.59 eV, but the Fermi level lies at or beyond its lower edge.", "The remaining notes are on the crystal's structure and ground state.", "The crystal's relaxation began in space group P1 with 22 atoms in the primitive cell, and ended within 0.03 Å of the higher symmetry of space group C2.", "The magnetic order is undecided, since the lowest states are too close to rank with confidence."]}, "run_times": {"this_property": ["HSE06 single point with band energies, 2 runs (22 atoms, 60 k-points, bands at 12 k-points, spin-polarised): 4.6 to 6.7 min each on 16 vCPUs (AMD EPYC).", "PBEsol+U single point, 7 runs (22 atoms, 12 k-points, spin-polarised): 17 to 27 s each on 4 vCPUs (AMD EPYC), summing to 2.4 min.", "PBEsol+U search for the lowest filling of the orbitals (22 atoms, 12 k-points, spin-polarised, light settings): 5.7 min on 4 vCPUs (AMD EPYC).", "Together these used 3.5 vCPU-hours."]}}